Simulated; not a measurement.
{"formula": "C10H10CdCl2N2", "space_group": "P2_1/c", "property": "relaxed structure and formation energy", "method": {"name": "r²SCAN+rVV10", "program": "dft", "known_error": "On molecular and organic crystals with hydrogen in our tests, none with a Hubbard U, it put 14 formation energies 0.1 eV per atom below their measured enthalpies, and made volumes 5% too small, on average. Its competing phases and elements may have used any of our builds. Put on one zero, their energies agreed within 0.13 meV per atom in nine of ten, but about one magnetic run in fifty ended in another state."}, "notes": ["The hull is built from a list of measured and predicted phases of these elements, in the same method. Most of those were relaxed by a learned potential and then loosely by DFT, which in a few left the potential's cell as it was.", "The formation energy leaves out zero-point energy, which matters with so much hydrogen.", "An organic compound can lie far above the hull and still keep, since its bonds change only over high barriers.", "The groups are judged by their atoms' distances, and leave out bonds to metals.", "A label such as H1 counts that element's sites, in the structure's order.", "The formation energy is relative to N₂ molecules, H₂ molecules, hcp Cd, graphite and Cl₂ molecules.", "Our list of phases has no other structure of this formula, so none was compared.", "The gap in r²SCAN+rVV10 is typically 20 to 30% too narrow, by our tests."], "structure": {"cell": {"a": 3.757, "b": 8.503, "c": 17.674, "beta": 96.08}, "sites": [["N", "4e", 0.0539, 0.202, 0.0908], ["H", "4e", 0.0881, 0.0901, 0.3923], ["H", "4e", 0.2004, 0.5344, 0.239], ["H", "4e", 0.1769, 0.6336, 0.9844], ["H", "4e", 0.285, 0.051, 0.1723], ["H", "4e", 0.3842, 0.2402, 0.7732], ["Cd", "2a", 0, 0, 0], ["C", "4e", 0.0002, 0.5275, 0.8756], ["C", "4e", 0.0491, 0.6507, 0.927], ["C", "4e", 0.1596, 0.059, 0.6973], ["C", "4e", 0.2064, 0.1723, 0.1612], ["C", "4e", 0.2632, 0.2119, 0.7164], ["Cl", "4e", 0.4623, 0.151, 0.9228]], "relaxed_in": "r²SCAN+rVV10", "before_relaxation": {"source": "a measured one from the Crystallography Open Database", "space_group": "P2_1/c", "cell": {"a": 3.823, "b": 8.652, "c": 18.053, "beta": 100.66}, "sites": [["N", "4e", 0.0643, 0.2025, 0.0879], ["H", "4e", 0.1117, 0.0673, 0.3949], ["H", "4e", 0.1532, 0.5161, 0.2324], ["H", "4e", 0.1683, 0.6346, 0.9826], ["H", "4e", 0.3035, 0.0724, 0.1739], ["H", "4e", 0.3654, 0.2348, 0.7657], ["Cd", "2a", 0, 0, 0], ["C", "4e", 0.0245, 0.5364, 0.8793], ["C", "4e", 0.0544, 0.6553, 0.9304], ["C", "4e", 0.1307, 0.0659, 0.6944], ["C", "4e", 0.2154, 0.1765, 0.1595], ["C", "4e", 0.2526, 0.2112, 0.7136], ["Cl", "4e", 0.4312, 0.1392, 0.9219]]}}, "values": {"formation_energy_eV_per_atom": -0.19, "energy_above_hull_meV_per_atom": 186, "cohesive_energy_eV_per_atom": 4.75, "band_gap_eV": 3.68, "gap_is_direct": false, "least_direct_gap_eV": 3.96, "density_g_per_cm3": 2.02, "volume_Å3_per_atom": 11.23, "magnetic_order": "none", "covalent_groups_of_non_metals_per_formula_unit": {"C5H5N": 2}, "dimensions_of_bonding": 1, "is_polar": false, "nearest_neighbours_Å": {"H–C": 1.08, "N–C": 1.34, "N–Cd": 2.34, "H–Cl": 2.64}, "neighbours": {"N": "2 C at 1.34 Å (119° apart) and 1 Cd at 2.34 Å", "H1, H2, H3, H4 and H5": "1 C at 1.08 to 1.09 Å", "Cd": "2 N at 2.34 Å (180° apart) and 4 Cl at 2.65 Å [CdN₂Cl₄ octahedron]", "C1, C3 and C5": "1 H at 1.08 Å and 2 C at 1.39 Å (C–C–C 118 to 119°)", "C2 and C4": "1 H at 1.08 to 1.09 Å, 1 N at 1.34 Å and 1 C at 1.39 Å (N–C–C 123°)", "Cl": "4 H at 2.64 to 2.74 Å (bonded to other atoms) and 2 Cd at 2.65 Å (Cd–Cl–Cd 90°)"}, "shortest_distances_of_other_pairs_Å": {"Cd–Cd": 3.76}, "lowest_mixture_of_other_formulas": [{"formula": "Cd(NH3)2Cl2", "space_group": "C2/m", "share_of_atoms": 0.44, "formation_energy_eV_per_atom": -0.738, "structure_is_from": "the Materials Project"}, {"formula": "C", "share_of_atoms": 0.36}, {"formula": "CH4", "space_group": "I-43m", "share_of_atoms": 0.2, "formation_energy_eV_per_atom": -0.258, "structure_is_from": "the Materials Project"}], "energy_above_that_mixture_meV_per_atom": 186}, "measured": ["Measured at an unlisted temperature: a = 3.823 Å, b = 8.652 Å, c = 18.053 Å and β = 100.66° (Hu et al., CrystEngComm, 2003; COD 7216315). The relaxed volume is 4.3% smaller. In the measured cell, the relaxed fractional coordinates put every atom but H within 0.16 Å of its measured place, and every H within 0.26 Å. A measured place of H is often rough, above all where it was found with X-rays, which hardly see H and put it too near the atom that it is bonded to."], "notes_on_the_results": {"notes": ["DFT reaches this structure both by itself and after a learned potential has taken the relaxation's first steps. No distortion of lower symmetry was looked for, except any that an order of spins or orbitals brings, so the crystal may be unstable against one.", "Through its 2 N and 4 Cl, Cd shares edges with 2 Cd. That count leaves out C.", "The strongest bonds, judged by their lengths, form chains, and the shortest contact between those is H–H at 2.36 Å. Between atoms other than H it is C–C at 3.57 Å.", "No moments survive from a start with parallel spins.", "The band gap is indirect, from Γ to the zone-boundary point k = (0.5, 0, 0). The least direct gap lies at the zone-boundary point k = (0.5, 0, 0). Here k is in the reciprocal axes of the conventional cell."]}, "run_times": {"relaxation_and_ground_state": ["The learned potential PET-MAD, first guess at the structure, which DFT may not use (50 atoms): 18 s on 4 vCPUs (Intel Xeon).", "r²SCAN+rVV10 single point, 2 runs (50 atoms, 16 k-points, spin-polarised): 12 s each on 16 vCPUs (AMD EPYC).", "r²SCAN+rVV10 relaxation, 4 runs (50 atoms): from 10 s (20 k-points, 2 steps) to 37 s (16 k-points, 12 steps) on 16 vCPUs (AMD EPYC), summing to 89 s.", "r²SCAN+rVV10 single point with band energies, 3 runs (50 atoms, 20 k-points): from 16 s (bands at 26 k-points) to 23 s (bands at 57 k-points) on 16 vCPUs (AMD EPYC), summing to 58 s.", "Together these used 47 vCPU-minutes."]}}